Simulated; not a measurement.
{"formula": "KMoF4", "space_group": "P-1", "property": "Bader charges", "method": {"name": "r²SCAN+U (U = 2.7 eV on Mo), with Bader's analysis of the density", "program": "our DFT code", "known_error": "In our tests on over 100 crystals, our DFT code's and VASP's mean charges of an element differed by 0.01 e in the median, and by about 0.3 e at most, in perchlorates, where our DFT code's match a calculation with all the electrons."}, "notes": ["A Bader charge is not an oxidation state: in a salt it's usually smaller, and in an alloy it also counts how the atoms share the space.", "Our own script averages the atoms' charges, and gives any maximum of the density on a bond between two like atoms of a non-metal or metalloid to those atoms.", "The remaining notes are on the crystal's structure and ground state.", "The gap in r²SCAN+U may be too narrow, but a U on Mo or W can also open a gap in a crystal that is really a metal.", "r²SCAN+U can choose the wrong magnetic order, or give one to a crystal that really has none."], "structure": {"cell": {"a": 5.167, "b": 5.759, "c": 7.118, "alpha": 73.95, "beta": 73.97, "gamma": 89.83}, "sites": [["K", "2i", 0.2215, 0.7118, 0.56], ["Mo", "1a", 0, 0, 0], ["Mo", "1e", 0.5, 0.5, 0], ["F", "2i", 0.0031, 0.061, 0.706], ["F", "2i", 0.1923, 0.3459, 0.9238], ["F", "2i", 0.3029, 0.4482, 0.3004], ["F", "2i", 0.3598, 0.8407, 0.907]], "relaxed_in": "r²SCAN+U (U = 2.7 eV on Mo)", "starting_structure": "a calculated one from the Alexandria database"}, "values": {"mean_charges_e": {"K": 0.91, "Mo": 2.18, "F": -0.77}, "mean_basin_volumes_Å3": {"K": 20.2, "Mo": 12.9, "F": 15.7}}, "ground_state": {"method": "r²SCAN+U", "program": "our DFT code", "energy_above_hull_meV_per_atom": 15, "magnetic_order": "antiferromagnetic"}, "notes_on_the_results": {"notes": ["The remaining notes are on the crystal's structure and ground state.", "The crystal lies 15 meV per atom above another structure of this formula, one from our own calculations in space group Cmcm."]}, "run_times": {"this_property": ["Our DFT code, r²SCAN+U single point with Bader charges (24 atoms, 120 k-points, spin-polarised): 50 s on 16 vCPUs (Intel Xeon)."]}}